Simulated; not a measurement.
{"material": "amorphous TeO₂", "defect": "O vacancy", "method": "These results are calculated by density functional theory, in the hybrid HSE06 unless a key names another functional. The film is modelled by 6 periodic cells, with no surface, which were chosen from 8 for a low energy and a wide gap. First the learned potential PET-MAD-S 1.6 quenched them from the melt at about 50 K/ps, with springs to keep hot anions from pairing. r²SCAN then aged each by keeping whichever of over 100 local disturbances lowered it, and r²SCAN+rVV10 relaxed it to zero stress. Plain r²SCAN then relaxed its atoms once more. Each site is a random O atom of a cell. The film only relaxes about the defect, and isn't melted or annealed with it. The search can move the defect by a bond or more, and to another place at each charge. Our plane-wave PAW DFT code relaxed each charge at fixed volume and spin, first in r²SCAN (500 eV) from distorted starts and from the neighbouring charges' structures, and then in HSE06 (450 eV) from the best of those, at Γ. Spin–orbit coupling and zero-point motion are left out. Charged cells have Kumagai and Oba's correction, and vertical levels that of Gake et al., both in our own code, with the film's dielectric constants from perturbation theory in r²SCAN, at Γ in one to three of its cells.", "known_error": "In our tests, mostly on vacancies, H and main-group guests in oxides and nitrides, a site's thermodynamic level in HSE06 moved by 0.05 eV in VASP at the same structures (root mean square), by 0.2 in a cell four times as large, and by 0.2 with 60% more starts, which moved a mean of six sites by 0.1. Most hardly moved, and a few by 1 eV or more. Those starts moved HSE06's vertical levels by 0.4 eV, and formation energies in both HSE06 and r²SCAN by 0.2, apart from two sites in Si₃N₄. Where we compared them, HSE06's gaps of such cells lay from about 1.5 eV under measured ones (SiO₂ and AlN) to about 1 over (Nb₂O₅), so whether a level near an edge is in a real film's gap isn't settled.", "check_against_measurements": "In HSE06, eleven vertical levels in amorphous oxides were 0.9 eV from measured absorption, photoemission and detrapping energies (root mean square), which misses our bar of 0.6, though an absorption also has the attraction that these leave out. The error in a change was 1.2 eV, against 2.1 for predicting none. HSE06's thermodynamic levels in two silicate glasses failed against redox potentials in melts: under 80% of pairs were in order, and changes were worse than predicting none. A melt compensates each charge and these cells don't, and the errors follow the defect's charge, by about 1 eV for each unit.", "definitions": "A level is the Fermi level at which two relaxed charges are equal in energy, whatever barrier lies between them. A vertical level keeps the atoms of its first charge, and has no attraction between electron and hole. Each method's edges are its own highest filled and lowest empty levels of the same cell with nothing added. They can be tail states, and they and the film's own traps can lie on the miscoordinated atoms that a fast quench leaves. U is the level at which a charge gains an electron less that at which it loses one. It is given only at sites where every carrier is on or beside the defect, so its mean needn't be the difference of the mean levels. A carrier counts as spread if under about half of it lies in a sphere of 15 atoms' volume. So small a cell can't hold a shallow, hydrogen-like state. A state with no unpaired electron is spin-restricted. Each method has its own state of each charge, which is the lowest that it found, except that one with a spread carrier has to be 0.7 eV lower to count, and one with a carrier trapped elsewhere 0.5 eV. Charges that weren't tried can be lower, as the film itself can trap further carriers. A bond is any contact within 0.45 Å of the covalent radii's sum that no third atom bridges at over 80°. Formation energies have the Fermi level at the method's own valence edge, and exchange atoms with O₂ molecules. They leave out what the glass itself gained, where undoing the defect shows a gain. That as first relaxed is of the vacancy where it was made, with no search. An atom's spin or share is that in its Voronoi cell.", "charges_tried": ["+2", "+1", "0", "−1", "−2"], "site": "1 of 6", "place_angstrom": [1.7, 5.24, 2.71], "bonds_of_the_O_that_was_there_in_r2scan": "Te at 1.99, Te at 2.01 Å", "the_host_cells_atoms_by_number_of_bonds_in_r2scan": {"O": {"1": 5, "2": 60, "3": 3}, "Te": {"3": 7, "4": 22, "5": 5}}, "structure_before_relaxing_made_from_the_r2scan_host": {"lattice_angstrom": [[11.894, 0.206, -0.217], [0.2, 11.79, -0.19], [-0.205, -0.193, 11.288]], "positions_angstrom": {"O1": [2.21, 4.46, 8.85], "O2": [6.53, 3.97, 1.9], "O3": [2.12, 2.69, 11.15], "O4": [11.1, 4.99, 8.81], "O5": [1.44, 1.17, 5.72], "O6": [6.13, 6.05, 4.78], "O7": [7.76, 10.68, 8.8], "O8": [3.47, 2.15, 4.01], "O9": [0.58, 11.64, 7.72], "O10": [4.04, 11.65, 2.13], "O11": [8.65, 6.11, 3.17], "O12": [6.96, 3.27, 10.67], "O13": [4.02, 6.39, 2.99], "O14": [11.91, 0.46, 3.12], "O15": [9.44, 11.64, 6.74], "O16": [11.29, 5.14, 3.7], "O17": [0.77, 2.65, 7.85], "O18": [10.37, 1.85, 8.34], "O19": [0.16, 1.11, 0.31], "O20": [1.53, 3.84, 5.08], "O21": [10.09, 8.66, 6.51], "O22": [5.46, 8.02, -0.39], "O23": [8.98, 9.39, 4.26], "O24": [7.73, 1.47, 8.66], "O25": [0.63, 7.56, 5.93], "O26": [10.71, 2.7, 3.74], "O27": [9.39, 2.39, 10.83], "O28": [6.33, 3.64, 8.11], "O29": [0.35, 8.3, 0.06], "O30": [11.64, 10.17, 4.73], "O31": [12.02, 7.44, 8.4], "O32": [8.0, 5.2, 6.69], "O33": [4.45, 2.4, 1.49], "O34": [3.13, 10.97, 8.52], "O35": [6.31, 9.31, 4.56], "O36": [0.74, 5.66, 11.02], "O37": [11.4, 3.94, 1.26], "O38": [2.45, 9.65, 5.96], "O39": [6.12, 10.71, 0.48], "O40": [1.03, 10.29, 10.0], "O41": [5.08, 10.09, 6.92], "O42": [4.25, 8.02, 4.93], "O43": [8.81, 5.07, 0.49], "O44": [7.54, 7.85, 6.52], "O45": [4.6, 9.09, 2.47], "O46": [10.01, 6.34, 5.62], "O47": [10.79, 3.91, 6.27], "O48": [5.95, 3.59, 5.44], "O49": [4.11, 0.69, 6.38], "O50": [7.52, 6.53, 9.45], "O51": [8.77, 10.65, 0.3], "O52": [3.41, 1.8, 8.74], "O53": [6.19, 1.81, 3.61], "O54": [4.81, 6.1, 9.04], "O55": [1.64, 10.48, 1.33], "O56": [2.61, 7.63, 10.27], "O57": [3.59, 5.32, 0.14], "O58": [3.02, 0.16, 11.17], "O59": [1.59, 7.94, 3.24], "O60": [7.55, 11.6, 4.53], "O61": [8.55, 2.24, 5.02], "O62": [9.66, 8.86, 9.7], "O63": [9.25, 0.77, 2.26], "O64": [7.17, 1.32, 0.73], "O65": [2.77, 7.43, 7.61], "O66": [7.71, 7.5, 0.85], "O67": [11.44, 9.77, 2.12], "Te68": [6.1, 5.13, 6.54], "Te69": [9.26, 6.58, 1.53], "Te70": [10.16, 0.87, 3.9], "Te71": [7.91, 9.32, 10.11], "Te72": [1.35, 8.66, 7.29], "Te73": [10.76, 8.46, 4.71], "Te74": [4.12, 7.83, 9.1], "Te75": [2.84, 1.34, 1.45], "Te76": [12.37, 4.76, 7.45], "Te77": [7.64, 11.56, 1.57], "Te78": [4.21, 9.98, 5.25], "Te79": [1.49, 0.18, 9.62], "Te80": [2.44, 6.72, 0.54], "Te81": [5.63, 7.49, 3.6], "Te82": [6.3, 6.21, 10.78], "Te83": [2.8, 2.44, 5.76], "Te84": [0.64, 3.61, 3.24], "Te85": [5.13, 3.34, 3.06], "Te86": [1.01, 10.26, 3.34], "Te87": [6.88, 1.57, 5.43], "Te88": [11.19, 6.9, 9.94], "Te89": [11.53, 1.53, 6.77], "Te90": [3.37, 3.54, 10.01], "Te91": [9.76, 4.54, 4.77], "Te92": [4.47, 0.24, 8.17], "Te93": [7.79, 9.93, 5.64], "Te94": [7.96, 3.34, 9.02], "Te95": [9.04, 7.0, 7.18], "Te96": [11.92, 10.37, 0.14], "Te97": [2.41, 6.52, 4.06], "Te98": [9.42, 11.98, 8.54], "Te99": [8.15, 3.11, 1.05], "Te100": [4.36, 10.14, 0.96], "Te101": [11.28, 2.83, 10.88]}}, "gap_in_hse06_ev": 4.0, "gap_in_r2scan_ev": 3.18, "levels": [{"charges": "+2/+1", "above_valence_edge_in_hse06_ev": 2.41, "below_conduction_edge_in_hse06_ev": 1.59, "above_valence_edge_in_r2scan_ev": 1.9}, {"charges": "+1/0", "above_valence_edge_in_hse06_ev": 1.51, "below_conduction_edge_in_hse06_ev": 2.49, "above_valence_edge_in_r2scan_ev": 1.1}, {"charges": "0/−1", "above_valence_edge_in_hse06_ev": 3.44, "below_conduction_edge_in_hse06_ev": 0.56, "above_valence_edge_in_r2scan_ev": 2.88}, {"charges": "−1/−2", "above_valence_edge_in_hse06_ev": 2.44, "below_conduction_edge_in_hse06_ev": 1.56, "above_valence_edge_in_r2scan_ev": 1.87}, {"charges": "+2/0", "above_valence_edge_in_hse06_ev": 1.96, "below_conduction_edge_in_hse06_ev": 2.04, "above_valence_edge_in_r2scan_ev": 1.5}, {"charges": "0/−2", "above_valence_edge_in_hse06_ev": 2.94, "below_conduction_edge_in_hse06_ev": 1.06, "above_valence_edge_in_r2scan_ev": 2.38}], "vertical_levels": [{"from_charge": "+1", "to_charge": "+2", "above_valence_edge_in_hse06_ev": -0.17, "below_conduction_edge_in_hse06_ev": 4.17, "notes_on_hse06": ["Here it lies within the valence band."]}, {"from_charge": "+1", "to_charge": "0", "above_valence_edge_in_hse06_ev": 2.51, "below_conduction_edge_in_hse06_ev": 1.49}, {"from_charge": "0", "to_charge": "+1", "above_valence_edge_in_hse06_ev": 0.64, "below_conduction_edge_in_hse06_ev": 3.36}, {"from_charge": "−1", "to_charge": "0", "above_valence_edge_in_hse06_ev": 1.37, "below_conduction_edge_in_hse06_ev": 2.63}, {"from_charge": "−1", "to_charge": "−2", "above_valence_edge_in_hse06_ev": 4.0, "below_conduction_edge_in_hse06_ev": 0.0}, {"from_charge": "−2", "to_charge": "−1", "above_valence_edge_in_hse06_ev": 1.31, "below_conduction_edge_in_hse06_ev": 2.69}], "u_by_charge_in_hse06_ev": {"+1": -0.9, "0": 1.93, "−1": -0.99}, "neutral_formation_energy_as_first_relaxed_in_hse06_ev": 2.96, "neutral_formation_energy_as_first_relaxed_in_r2scan_ev": 3.06, "states_in_hse06": [{"charge": "+2", "unpaired_electrons": 0, "lowest_of_the_charges_tried_at_fermi_levels": "below 1.96 eV", "formation_energy_in_hse06_ev": -2.15, "formation_energy_in_r2scan_ev": -0.97, "correction_included_in_hse06_ev": 0.12, "O_atoms_that_moved_over_1.2_angstrom_and_may_have_moved_the_defect": 3, "unpaired_electrons_tried_in_either_method": [0], "starts": {"HSE06": 1, "r²SCAN": 14}, "largest_force_ev_per_angstrom": 0.036, "relaxed_positions_of_atoms_that_moved_over_0.15_angstrom": {"O1": [2.03, 4.72, 9.03], "O3": [2.05, 2.83, 11.23], "O5": [1.31, 1.99, 5.42], "O8": [3.58, 2.26, 4.03], "O9": [1.14, 11.98, 7.44], "O11": [8.81, 5.98, 3.19], "O13": [3.98, 6.14, 3.11], "O14": [11.53, 0.13, 2.91], "O16": [11.43, 4.9, 3.87], "O17": [0.8, 2.82, 7.93], "O18": [10.61, 1.7, 8.44], "O20": [2.68, 4.68, 5.27], "O23": [9.05, 9.52, 4.19], "O24": [7.82, 1.55, 8.51], "O26": [10.61, 2.54, 3.66], "O29": [0.39, 8.5, -0.06], "O34": [3.26, 10.91, 8.57], "O36": [0.57, 5.86, 11.11], "O37": [11.34, 3.77, 1.26], "O40": [1.03, 10.51, 9.85], "O41": [5.1, 10.15, 6.76], "O44": [7.6, 7.82, 6.36], "O45": [4.39, 9.02, 2.38], "O49": [3.89, 0.65, 6.22], "O52": [3.33, 1.59, 8.64], "O54": [4.65, 6.03, 9.08], "O56": [2.59, 7.79, 10.27], "O57": [3.39, 5.58, 0.23], "O58": [3.11, 0.3, 11.13], "O59": [1.65, 4.88, 2.65], "O63": [9.01, 0.75, 2.4], "O67": [12.15, 8.95, 2.65], "Te70": [9.98, 0.77, 3.98], "Te76": [12.31, 4.92, 7.61], "Te78": [4.26, 9.89, 5.08], "Te79": [1.79, 0.48, 9.42], "Te80": [2.19, 7.06, 0.52], "Te81": [5.54, 7.34, 3.6], "Te83": [3.04, 2.53, 5.8], "Te84": [0.39, 3.3, 3.1], "Te88": [11.06, 7.14, 9.95], "Te89": [11.62, 1.73, 6.78], "Te90": [3.2, 3.93, 10.25], "Te92": [4.5, 0.16, 7.97], "Te96": [12.07, 10.71, -0.13], "Te97": [2.32, 6.0, 4.04], "Te101": [11.24, 2.67, 10.78]}}, {"charge": "+1", "unpaired_electrons": 1, "carriers": "on or beside the defect", "formation_energy_in_hse06_ev": 0.27, "formation_energy_in_r2scan_ev": 0.93, "correction_included_in_hse06_ev": -0.01, "O_atoms_that_moved_over_1.2_angstrom_and_may_have_moved_the_defect": 4, "atoms_with_most_spin": [{"atom": "Te95", "spin": 0.63, "from_where_the_vacancy_was_made_angstrom": 6.7, "bonds": "O at 1.91, O at 2.05, O at 2.10 Å"}], "unpaired_electrons_tried_in_either_method": [1], "starts": {"HSE06": 1, "r²SCAN": 21}, "largest_force_ev_per_angstrom": 0.024, "relaxed_positions_of_atoms_that_moved_over_0.15_angstrom": {"O2": [6.43, 3.99, 1.61], "O6": [6.34, 6.57, 5.33], "O7": [7.87, 10.4, 8.73], "O11": [8.63, 5.81, 3.08], "O12": [7.01, 3.23, 10.46], "O13": [1.69, 5.29, 2.74], "O15": [9.26, 11.47, 6.57], "O18": [10.21, 1.69, 8.14], "O23": [9.03, 9.6, 4.24], "O24": [7.73, 1.19, 8.72], "O28": [6.46, 3.32, 7.81], "O32": [7.92, 5.27, 6.97], "O33": [4.42, 2.27, 1.41], "O35": [4.19, 8.1, 4.95], "O42": [4.1, 6.29, 3.25], "O43": [8.81, 5.08, 0.31], "O44": [6.31, 9.3, 4.57], "O48": [6.23, 3.86, 5.11], "O50": [7.54, 6.96, 9.42], "O53": [6.28, 1.92, 3.45], "O54": [4.91, 6.23, 8.91], "O60": [7.32, 11.65, 4.65], "O62": [9.74, 8.82, 9.96], "Te81": [5.66, 7.58, 3.75], "Te85": [5.13, 3.35, 2.83], "Te87": [6.76, 1.79, 5.33], "Te93": [7.83, 10.1, 5.6], "Te94": [8.02, 3.08, 8.84], "Te98": [9.43, 11.76, 8.39], "Te99": [8.13, 3.13, 0.87]}}, {"charge": "0", "unpaired_electrons": 0, "carriers": "on or beside the defect", "lowest_of_the_charges_tried_at_fermi_levels": "above 1.96 eV and below 2.94 eV", "formation_energy_in_hse06_ev": 1.78, "formation_energy_in_r2scan_ev": 2.03, "O_atoms_that_moved_over_1.2_angstrom_and_may_have_moved_the_defect": 4, "other_minima": [{"uncorrected_energy_over_this_in_hse06_ev": 1.19, "unpaired_electrons": 0}], "unpaired_electrons_tried_in_either_method": [0, 2], "starts": {"HSE06": 2, "r²SCAN": 44}, "largest_force_ev_per_angstrom": 0.032, "relaxed_positions_of_atoms_that_moved_over_0.15_angstrom": {"O6": [6.31, 6.36, 5.11], "O11": [8.68, 5.79, 3.07], "O13": [1.68, 5.25, 2.76], "O15": [9.22, 11.58, 6.6], "O18": [10.2, 1.8, 8.15], "O23": [9.05, 9.53, 4.26], "O24": [7.71, 1.32, 8.72], "O28": [6.39, 3.47, 7.99], "O32": [7.95, 5.25, 6.92], "O35": [4.22, 8.05, 4.96], "O42": [4.07, 6.31, 3.16], "O43": [8.82, 5.07, 0.34], "O44": [6.37, 9.18, 4.65], "O46": [9.79, 6.47, 5.52], "O47": [10.82, 4.08, 6.3], "O48": [6.16, 3.7, 5.26], "O50": [7.53, 6.88, 9.48], "O54": [4.9, 6.26, 9.01], "O60": [7.32, 11.55, 4.64], "O61": [8.55, 2.15, 4.88], "Te94": [7.98, 3.2, 8.96], "Te95": [8.92, 7.12, 7.2], "Te98": [9.4, 11.88, 8.41]}}, {"charge": "−1", "unpaired_electrons": 1, "carriers": "on or beside the defect", "formation_energy_in_hse06_ev": 5.21, "formation_energy_in_r2scan_ev": 4.91, "correction_included_in_hse06_ev": 0.13, "O_atoms_that_moved_over_1.2_angstrom_and_may_have_moved_the_defect": 4, "atoms_with_most_spin": [{"atom": "Te97", "spin": 0.6, "from_where_the_vacancy_was_made_angstrom": 2.4, "bonds": "O at 1.88, O at 1.96, O at 2.46 Å"}], "other_minima": [{"uncorrected_energy_over_this_in_hse06_ev": -0.27, "unpaired_electrons": 1, "carriers": "some trapped elsewhere in the film"}], "unpaired_electrons_tried_in_either_method": [1], "starts": {"HSE06": 2, "r²SCAN": 37}, "largest_force_ev_per_angstrom": 0.044, "relaxed_positions_of_atoms_that_moved_over_0.15_angstrom": {"O2": [6.46, 3.94, 1.7], "O5": [1.4, 1.31, 5.61], "O6": [6.44, 6.4, 5.05], "O11": [8.71, 5.71, 2.99], "O12": [6.94, 3.17, 10.53], "O13": [1.64, 5.01, 2.27], "O20": [1.72, 3.94, 4.9], "O21": [10.24, 8.74, 6.5], "O22": [5.48, 8.01, -0.19], "O23": [9.21, 9.67, 4.26], "O27": [9.34, 2.27, 10.75], "O28": [6.35, 3.52, 7.96], "O30": [11.82, 10.21, 4.76], "O31": [12.19, 7.48, 8.44], "O32": [7.99, 5.24, 6.88], "O35": [4.47, 8.18, 5.13], "O37": [11.25, 3.8, 1.23], "O42": [4.01, 6.42, 3.35], "O43": [8.82, 5.0, 0.26], "O44": [6.59, 9.26, 4.44], "O45": [4.6, 9.14, 2.62], "O46": [9.87, 6.45, 5.48], "O47": [10.93, 4.04, 6.23], "O48": [6.0, 3.79, 5.28], "O49": [3.99, 0.64, 6.46], "O50": [7.48, 6.85, 9.43], "O53": [6.28, 1.92, 3.54], "O54": [4.83, 6.24, 9.16], "O56": [2.6, 7.49, 10.56], "O57": [3.54, 5.2, 0.25], "O59": [1.76, 8.2, 3.44], "O60": [7.42, 11.67, 4.71], "O61": [8.48, 2.29, 5.27], "O65": [2.8, 7.54, 7.78], "Te69": [9.32, 6.39, 1.42], "Te74": [3.98, 7.89, 9.39], "Te78": [4.23, 10.09, 5.39], "Te80": [2.26, 6.42, 0.83], "Te81": [5.66, 7.59, 3.7], "Te87": [6.77, 1.76, 5.45], "Te93": [7.91, 10.05, 5.59], "Te94": [7.94, 3.24, 8.89], "Te97": [2.4, 6.73, 4.42]}}, {"charge": "−2", "unpaired_electrons": 0, "carriers": "on or beside the defect", "lowest_of_the_charges_tried_at_fermi_levels": "above 2.94 eV", "formation_energy_in_hse06_ev": 7.66, "formation_energy_in_r2scan_ev": 6.78, "correction_included_in_hse06_ev": 0.36, "O_atoms_that_moved_over_1.2_angstrom_and_may_have_moved_the_defect": 4, "shortest_new_or_shortened_unbridged_contacts_between_the_films_cations": ["Te81–Te93 at 3.12 Å"], "unpaired_electrons_tried_in_either_method": [0], "starts": {"HSE06": 1, "r²SCAN": 40}, "largest_force_ev_per_angstrom": 0.028, "relaxed_positions_of_atoms_that_moved_over_0.15_angstrom": {"O1": [2.12, 4.36, 9.06], "O2": [6.45, 3.98, 1.69], "O3": [2.07, 2.58, 11.32], "O5": [1.44, 1.31, 5.56], "O6": [5.77, 6.22, 4.91], "O7": [7.92, 10.63, 8.75], "O8": [3.62, 2.16, 4.06], "O9": [0.77, 11.64, 7.69], "O11": [8.49, 5.93, 3.06], "O12": [7.0, 3.37, 10.51], "O13": [1.64, 5.3, 2.47], "O14": [11.75, 0.46, 3.07], "O15": [9.83, 11.64, 6.89], "O18": [10.5, 1.82, 8.47], "O20": [1.68, 4.04, 4.91], "O23": [9.01, 9.19, 4.11], "O25": [0.5, 7.29, 6.02], "O28": [6.37, 3.49, 7.95], "O35": [4.64, 8.69, 4.82], "O36": [0.66, 5.67, 11.15], "O38": [2.47, 8.97, 5.92], "O39": [6.07, 10.95, 0.19], "O41": [5.1, 10.37, 7.09], "O42": [4.25, 7.14, 2.97], "O45": [5.73, 9.48, 2.44], "O46": [9.87, 6.34, 5.48], "O48": [5.98, 3.6, 5.25], "O49": [4.17, 0.85, 6.65], "O50": [7.46, 6.68, 9.38], "O52": [3.38, 1.77, 8.99], "O53": [6.3, 1.88, 3.41], "O54": [4.77, 6.12, 9.2], "O56": [2.64, 7.54, 10.59], "O57": [3.51, 5.21, 0.38], "O58": [2.97, 0.03, 11.27], "O59": [1.89, 8.36, 3.37], "O60": [7.81, 11.64, 4.25], "O64": [7.26, 1.42, 0.53], "O65": [2.58, 7.17, 7.86], "O67": [11.54, 9.73, 2.22], "Te72": [1.23, 8.43, 7.31], "Te74": [3.89, 7.78, 9.26], "Te75": [2.84, 1.21, 1.55], "Te77": [7.62, 11.72, 1.44], "Te78": [4.54, 10.85, 5.28], "Te80": [2.31, 6.51, 0.93], "Te81": [5.99, 7.74, 3.62], "Te83": [2.73, 2.61, 5.67], "Te84": [0.7, 3.79, 3.1], "Te87": [6.86, 1.44, 5.23], "Te88": [11.16, 6.95, 10.09], "Te90": [3.31, 3.46, 10.19], "Te92": [4.52, 0.24, 8.41], "Te93": [7.61, 9.79, 5.32], "Te94": [7.98, 3.29, 8.87], "Te97": [3.01, 7.55, 4.62], "Te99": [8.15, 3.22, 0.91], "Te100": [4.64, 10.1, 1.06]}}]}